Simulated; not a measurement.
{"formula": "Sr6Os2ON6", "space_group": "R-3", "property": "magnetic ground state among collinear orders", "method": {"name": "r²SCAN", "program": "dft", "known_error": "On metals with no moment on V to Ni or in an f shell in our tests, it told rightly whether a magnet has a net moment or is an antiferromagnet in 4 of 7, gave moments to 7 of 18 that have no magnetic order, and made weak magnets' moments several times too large. Its competing phases and elements may have used any of our builds. Put on one zero, their energies agreed within 0.13 meV per atom in nine of ten, but about one magnetic run in fifty ended in another state."}, "notes": ["The moments are spins alone, and a site's is that within a sphere whose radius is about 0.4 of its atom's shortest bond.", "The values with spin–orbit coupling rest on a further run, with no atom moved and the spins started along c. All the others leave it out.", "The magnetic orders were compared without spin–orbit coupling, which is strong on Os, and can change which is lowest.", "r²SCAN can give a metal moments that are too large, or that the real one lacks, and can choose the wrong order."], "caution": "Some of these results are doubtful; see the notes after them.", "values": {"magnetic_order": "antiferromagnetic", "kind_of_order_is_decided_in_this_method": false, "net_moment_μB_per_formula_unit": 0.0, "site_moments_μB": {"Os": [0.45, -0.45], "N": [0.14, -0.14]}, "with_spin_orbit": {"sizes_of_spin_moments_μB": {"Os": 0.43}}, "without_it_on_the_same_k_points": {"sizes_of_spin_moments_μB": {"Os": 0.45}}, "list_of_orders": [{"order": "the ground state's order (spins opposed in none of the Os–Os pairs at 5.19 Å and all at 5.21 Å)", "energy_meV_per_magnetic_atom": -5.7}, {"order": "parallel spins", "energy_meV_per_magnetic_atom": 0}, {"order": "spins opposed in 2/3 of the Os–Os pairs at 5.19 Å and 1/3 at 5.21 Å", "energy_meV_per_magnetic_atom": 14.6}, {"order": "spins opposed in 2/3 of the Os–Os pairs at 5.19 Å and 2/3 at 5.21 Å", "energy_meV_per_magnetic_atom": 18.3}, {"order": "spins opposed in all of the Os–Os pairs at 5.19 Å and all at 5.21 Å", "energy_meV_per_magnetic_atom": 34}]}, "structure": {"cell": {"a": 7.672, "c": 16.29}, "sites": [["Sr", "18f", 0.0185, 0.4314, 0.7475], ["Os", "6c", 0, 0, 0.2493], ["O", "3a", 0, 0, 0], ["N", "18f", 0.0118, 0.2438, 0.2482]], "relaxed_in": "r²SCAN", "starting_structure": "a calculated one, made by putting other elements into a structure from the Materials Project or the Crystallography Open Database and relaxing it with the learned potential PET-OMat"}, "ground_state": {"method": "r²SCAN", "program": "dft", "energy_above_hull_meV_per_atom": 0}, "notes_on_the_results": {"notes": ["By their coarse meshes of k-points, the list's energies can be several meV off.", "The magnetic order is undecided, since the lowest states are too close to rank with confidence. One of them has a net moment of 4.0 μB per formula unit, and the values are for another. Spins are parallel out to 5.18 Å, and opposed in all of the Os–Os pairs at 5.21 Å and in all at 7.01 Å. The spins form (001) layers 2.7 Å apart, two up and two down.", "This is the lowest state found from 11 collinear starts. The list's distances and energies, per Os, are from rougher runs with fewer k-points, on the structure relaxed from parallel spins. With the two compared states relaxed and with the full k-points, this state lies 1.0 meV per Os below parallel spins. The list leaves out further states, from +69 up.", "The ground state's Fermi level lies about 0.2 eV below a gap of about 0.4 eV, with 2 holes between them for every 30 atoms.", "Spin–orbit coupling takes the ground state's density of states at the Fermi level from 0.30 to 0.17 per eV per atom."]}}